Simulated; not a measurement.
{"formula": "Mg2NbCo5B2", "space_group": "P4/mbm", "property": "relaxed structure and formation energy", "method": {"name": "r²SCAN", "program": "dft", "known_error": "On magnetic metals in our tests, it missed measured formation enthalpies by 0.08 eV per atom and volumes by 2% on average. Its competing phases and elements may have used any of our builds. Put on one zero, their energies agreed within 0.13 meV per atom in nine of ten, but about one magnetic run in fifty ended in another state."}, "notes": ["A learned potential took the relaxation's first steps, and DFT finished it. No distortion of lower symmetry was looked for, except any that an order of spins or orbitals brings, so the crystal may be unstable against one.", "The hull is built from a list of measured and predicted phases of these elements, in the same method. Most of those were relaxed by a learned potential and then loosely by DFT, which in a few left the potential's cell as it was.", "In our tests the cohesive energies of 22 transition metals missed by 0.4 eV per atom on average, and a compound carries its elements' errors in proportion.", "The states at the Fermi level are averaged over about 0.1 eV.", "A label such as Co1 counts that element's sites, in the structure's order.", "Our list of phases has no other structure of this formula, so none was compared.", "r²SCAN puts the magnetic metals Cr, Fe and Co too low in energy beside many of their compounds, so one that has been made can seem unstable, most of all where that element is among its competing phases. In our tests, the formation energies of CoSb, Co₂P, Zr₂Co, HfCo₂, FeGe, FeSi and Cr₃Si lay about 0.1 to 0.2 eV per atom above measured ones, but those of Pt's alloys with Cr or Fe (CrPt₃, FePt, FePt₃ and Fe₃Pt) lay about as far below.", "r²SCAN can give a metal moments that are too large, or that the real one lacks, and can choose the wrong order."], "values": {"formation_energy_eV_per_atom": -0.111, "energy_above_hull_meV_per_atom": 138, "cohesive_energy_eV_per_atom": 4.7, "band_gap_eV": 0.0, "states_at_fermi_level_per_eV_per_atom": 0.3, "unenhanced_sommerfeld_coefficient_mJ_per_K2_per_mol_of_atoms": 0.7, "density_g_per_cm3": 6.81, "volume_Å3_per_atom": 11.16, "magnetic_order": "antiferromagnetic", "kind_of_order_is_decided_in_this_method": true, "net_moment_μB_per_formula_unit": 0.0, "dimensions_of_bonding": 3, "is_polar": false, "nearest_neighbours_Å": {"Co–B": 2.05, "Nb–Co": 2.52, "Mg–B": 2.55}, "neighbours": {"Mg": "3 B (1 at 2.55 and 2 at 2.65 Å), 10 Co (2 at 2.63, 4 at 2.69 and 4 at 2.74 Å) and 2 Mg at 2.89 Å", "Nb": "8 Co at 2.52 Å and 2 Nb at 2.89 Å", "Co1": "4 B at 2.06 Å, 4 Co at 2.50 Å and 4 Mg at 2.63 Å", "Co2": "2 B at 2.05 Å (90° apart), 2 Co at 2.50 and 2.57 Å, 2 Nb at 2.52 Å and 4 Mg (2 at 2.69 and 2 at 2.74 Å)", "B": "6 Co (4 at 2.05 and 2 at 2.06 Å) and 3 Mg (1 at 2.55 and 2 at 2.65 Å)"}, "shortest_distances_of_other_pairs_Å": {"Mg–Nb": 3.24}, "lowest_mixture_of_other_formulas": [{"formula": "NbCoB2", "space_group": "Pnma", "share_of_atoms": 0.4, "formation_energy_eV_per_atom": -0.622, "structure_is_from": "our own calculations"}, {"formula": "Co", "share_of_atoms": 0.4}, {"formula": "Mg", "share_of_atoms": 0.2}], "energy_above_that_mixture_meV_per_atom": 138}, "structure": {"cell": {"a": 8.794, "c": 2.887}, "sites": [["Mg", "4g", 0.177, 0.677, 0], ["Nb", "2a", 0, 0, 0], ["Co", "2c", 0, 0.5, 0.5], ["Co", "8j", 0.0691, 0.2245, 0.5], ["B", "4g", 0.382, 0.882, 0]], "relaxed_in": "r²SCAN", "before_relaxation": {"source": "a calculated one from the Alexandria database", "space_group": "P4/mbm", "cell": {"a": 8.847, "c": 2.915}, "sites": [["Mg", "4g", 0.177, 0.677, 0], ["Nb", "2a", 0, 0, 0], ["Co", "2c", 0, 0.5, 0.5], ["Co", "8j", 0.0693, 0.2251, 0.5], ["B", "4g", 0.3826, 0.8826, 0]]}}, "notes_on_the_results": {"notes": ["The formation energy is relative to hcp Mg, bcc Nb, ferromagnetic fcc Co (lower in r²SCAN than its usual form) and α-rhombohedral B.", "It has no gap, as the valence and conduction bands overlap, by at least 0.39 eV."]}, "run_times": {"relaxation_and_ground_state": ["The learned potential PET-OMat, first guess at the structure, which DFT may not use (20 atoms): 9 s on 4 vCPUs (AMD EPYC).", "r²SCAN single point, 2 runs (20 atoms): 23 s (224 k-points, light settings) and 48 s (40 k-points, spin-polarised) on 4 vCPUs (Intel Xeon).", "r²SCAN single point, 8 runs (spin-polarised): from 6 s (20 atoms, 224 k-points, light settings) to 3.0 min (40 atoms, 198 k-points) on 16 vCPUs, summing to 6.9 min.", "r²SCAN relaxation, 2 runs (spin-polarised): 21 s (20 atoms, 162 k-points, 6 steps) and 45 s (40 atoms, 117 k-points, 5 steps) on 16 vCPUs (AMD EPYC).", "r²SCAN single point, 5 runs (spin-polarised, light settings): from 53 s (40 atoms, 128 k-points) to 13 min (40 atoms, 162 k-points) on 16 vCPUs, summing to 23 min.", "r²SCAN single point with band energies, 3 runs (40 atoms, 198 k-points, spin-polarised): from 51 s (bands at 22 k-points) to 4.5 min (bands at 100 k-points) on 16 vCPUs, summing to 7.2 min.", "Together these used 10 vCPU-hours."]}}